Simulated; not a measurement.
{"fragment": "Rh(EtCp)(chd)", "formula": "RhC13H17", "abbreviations": {"EtCp": "ethylcyclopentadienyl, C7H9", "chd": "1,3-cyclohexadiene, C6H8"}, "face": "Rh(211)", "about": "Part of a network of reactions for the thermal atomic layer deposition of Rh on itself. The slab was cut from the crystal at rev-vdW-DF2's lattice (a = 3.811 Å), and is 8.4 Å thick, with its lowest 50% of atoms held. It has (111) terraces three atoms wide, between (100) steps. In rev-vdW-DF2's tests of this slab with Cl, CO and an adatom, a finer k-mesh than the energies' moved an energy of adsorption by up to 0.02 eV (1.3%), a wider cell (where the site was the same) by 0.006 eV (0.4%), and more held layers by 0.03 eV (1.7%), where the percentages are of those energies' mean size. The clean slab has no moment in rev-vdW-DF2, but r²SCAN+rVV10 has a magnetic state that is 2 meV an atom lower, which isn't used.", "method": "Plane-wave PAW DFT. rev-vdW-DF2 made the structures and vibrations, from starts that learned potentials proposed, and r²SCAN+rVV10, optB88-vdW and RPBE are single points on those structures. optB88-vdW is close kin to rev-vdW-DF2, so their agreement shows little, and RPBE has no dispersion, so it binds large fragments too weakly. A star marks what is adsorbed. Each fragment is alone in its cell on a clean face, where a film that grows is crowded and rough. Energies are electronic, with no zero-point energy unless they say so. The slab is Rh120, with its lowest 60 atoms held, in a cell of 1.78 nm² by 27.5 Å, with a dipole correction. Its k-mesh is 2×2 shifted for structures and 2×2 shifted for energies, which are extrapolated from a Gaussian smearing of 0.2 eV. Each energy had a search for lower electronic states. rev-vdW-DF2's also tested for a magnet, and the other methods have spin only where it found one. Free molecules and solids were relaxed in rev-vdW-DF2 too, in cells and meshes of their own, and each method has one cutoff for them and the slab. Atoms count as bonded within 1.22 times the sum of their covalent radii plus 0.1 Å, and hollows of different stacking aren't told apart. Wavenumbers are with the slab held still, so by the reduced mass the stretch of a bond to one of its atoms is too low, by up to about half where that atom is much the lighter.", "search": "The learned potential PET-MAD relaxed 112 starts, which were made by bringing the free molecule down onto the face, and as that could put its centre on the slab, 24 more that were docked. It then tried 96 changes to the lowest. Another learned potential relaxed 144 more starts. DFT relaxed 2 of the proposed structures.", "known_errors": ["Against 9 binding energies of H, O and small molecules on Ru, Rh and Ir, derived from measurements, the mean absolute error was 0.33 eV (29% of the mean size) in rev-vdW-DF2, 0.49 (43%) in r²SCAN+rVV10, 0.33 (29%) in optB88-vdW and 0.29 (25%) in RPBE. In rev-vdW-DF2, all of them were too strong. RPBE's error is mostly that of NH₃ and two alkanes, which it binds too weakly or not at all. In rev-vdW-DF2, 7 differences between them of over 0.2 eV (0.61 on average) were 25% off, and 100% had the right sign. So rev-vdW-DF2 missed our pass mark (0.2 eV and 25%, with differences under 50% off and 85% right in sign). Trends between faces are barely tested. No measured case had a halogen, a precursor or a large ligand, or was on Mo or a compound.", "In all 26 whole reactions that were checked against tabulated enthalpies (of metal halides, carbonyls and RuO₄), all four methods put the way from the gaseous precursor to the film too far uphill, by a mean 1.6 to 1.9 eV a molecule (47% to 57% of the mean size). Their spread doesn't show this error, and how it's shared among the steps is unknown.", "A random 75 early fragments were searched again, about three times as hard and from another seed. In rev-vdW-DF2 that found a state over 0.1 eV lower (3% of a mean formation energy) in 6 of them, by at most 0.8 eV. The larger ones among them had had about 50 to 65 starts on PET-MAD, where later ones have 112."], "first_starts_that_became_something_else_on_PET-MAD": {"RhH(cyclo[CCHCH2CH2CHCH])(EtCp)*": 1, "Rh(cyclo[CCHCH2CH2CHCH])(EtCp)* + H*": 1}, "adsorption_energy_eV": {"reaction": "Rh(EtCp)(chd)(g) → Rh(EtCp)(chd)*", "rev-vdW-DF2": -3.63, "r²SCAN+rVV10": -4.24, "optB88-vdW": -3.56, "RPBE": -0.45, "range": "3.79 eV, 128% of their mean size (0.68 eV without RPBE)", "signs": "agree"}, "formation_energy_eV": {"reaction": "Rh(solid) + 13 CH4(g) → Rh(EtCp)(chd)* + 17.5 H2(g)", "rev-vdW-DF2": 10.09, "r²SCAN+rVV10": 11.16, "optB88-vdW": 10.16, "RPBE": 15.01, "range": "4.92 eV, 42% of their mean size (1.07 eV without RPBE)", "signs": "agree"}, "desorption": {"about": "Whole, by detailed balance with an ideal gas, assuming that every collision sticks with no barrier, on 15 sites a nm². It may react sooner. The adsorbate's atoms vibrate harmonically on a rigid slab, with imaginary modes and those under 50 cm⁻¹ raised to that, which understates the entropy of what is loosely bound.", "°C": [200, 300, 400], "rev-vdW-DF2_zero_point_change_on_adsorbing_eV": -0.18, "free_energy_of_adsorption_at_10_Pa_eV": {"rev-vdW-DF2": [-2.29, -1.99, -1.69], "r²SCAN+rVV10": [-2.91, -2.6, -2.3], "optB88-vdW": [-2.23, -1.93, -1.63]}, "log10_rate_constant_per_s": {"rev-vdW-DF2": [-20.8, -13.9, -9.1], "r²SCAN+rVV10": [-27.3, -19.2, -13.6], "optB88-vdW": [-20.1, -13.3, -8.6], "range": [7.2, 5.9, 5.0]}, "unbound_at_this_structure_or_too_weakly_bound_for_a_rate_in": ["RPBE"]}, "in_rev-vdW-DF2": {"bonded": "Rh to 5 Rh; C to 1 Rh (×4); C to 2 Rh", "bonds_to_the_slab_Å": {"Rh1–Rh(s)": [2.65, 2.67, 2.7, 2.74, 2.79], "C9–Rh(s)": [2.14], "C10–Rh(s)": [2.15, 2.45], "C18–Rh(s)": [2.18], "C20–Rh(s)": [2.29], "C22–Rh(s)": [2.15]}, "own_bonds_Å": {"C2–C6": 1.53, "C6–C9": 1.51, "C9–C10": 1.47, "Rh1–C12": 2.37, "C10–C12": 1.48, "Rh1–C14": 2.12, "C12–C14": 1.42, "Rh1–C16": 2.33, "C9–C16": 1.47, "C14–C16": 1.44, "C18–C20": 1.44, "C20–C22": 1.45, "C22–C24": 1.52, "C24–C27": 1.54, "Rh1–C30": 2.25, "C18–C30": 1.47, "C27–C30": 1.53}, "bader_charge_e": -0.16, "bader_charges_e": {"Rh1": 0.22, "C2": 0.02, "C6": 0.07, "C9": -0.06, "C10": -0.15, "C12": -0.06, "C14": -0.08, "C16": -0.1, "C18": -0.08, "C20": -0.12, "C22": -0.09, "C24": 0.04, "C27": 0.02, "C30": -0.08}, "work_function_eV": {"clean": 5.14, "with_it": 4.25}, "d_band_centre_of_the_bonded_atoms_when_clean_eV": -1.74, "largest_move_of_a_slab_atom_Å": 0.16, "wavenumbers_cm-1": "55 62 75 96 106 112 137 146 156 173 180 195 204 222 237 264 283 290 334 394 403 409 490 509 530 534 580 654 669 746 760 778 784 793 801 814 850 855 867 871 879 888 915 956 971 979 991 1013 1029 1031 1034 1043 1071 1095 1098 1151 1170 1175 1218 1233 1248 1267 1291 1300 1304 1310 1345 1349 1351 1356 1369 1373 1401 1415 1417 1428 2545 2648 2785 2832 2873 2873 2918 2930 2935 2936 2951 2956 2965 3006 3096 3100 3122", "poses_and_their_eV_above_it_on_the_structures_mesh": [["Rh to 5 Rh; C to 1 Rh (×4); C to 2 Rh", 0.0], ["Rh to 3 Rh; C to 1 Rh (×3)", 0.54]], "structure_Å": "Rh1 0.00 0.00 0.92; C2 -4.61 -0.63 2.72; H3 -5.57 -0.65 3.25; H4 -4.81 -0.90 1.66; H5 -3.97 -1.42 3.14; C6 -3.96 0.75 2.81; H7 -4.61 1.50 2.32; H8 -3.90 1.05 3.88; C9 -2.58 0.87 2.23; C10 -1.99 2.12 1.75; H11 -2.50 3.10 1.97; C12 -0.53 2.03 2.01; H13 0.16 2.86 1.84; C14 -0.27 0.89 2.83; H15 0.59 0.74 3.47; C16 -1.45 0.07 2.74; H17 -1.59 -0.87 3.29; C18 1.58 -2.56 1.32; H19 0.64 -3.11 1.18; C20 2.76 -3.37 1.38; H21 2.58 -4.47 1.30; C22 4.00 -2.93 1.98; H23 4.60 -3.74 2.43; C24 3.86 -1.72 2.90; H25 4.82 -1.20 3.04; H26 3.57 -2.11 3.89; C27 2.79 -0.69 2.46; H28 3.20 -0.09 1.59; H29 2.67 0.07 3.25; C30 1.45 -1.29 2.05; H31 0.79 -1.44 2.92; Rh(s) -0.28 1.34 -1.41; Rh(s) 0.22 -1.32 -1.37; Rh(s) 2.09 0.47 -0.68; Rh(s) -2.47 0.85 0.09; Rh(s) -1.94 -1.80 0.03; Rh(s) -3.01 3.54 0.03; Rh(s) 2.57 -2.24 -0.60; Rh(s) 5.03 -3.02 0.10"}, "notes_on_the_results": {"doubts": ["It has a ring that lies on the slab, and holds its Rh by only one carbon, so it's well on the way to splitting."]}, "run_times": ["a search for a fragment's poses with the learned potential PET-MAD (151 atoms): 2,870 s on 16 vCPUs (Intel Xeon).", "relaxations with a learned potential, and not DFT (151 atoms): 59 s on one shared H100.", "rev-vdW-DF2 relaxation of a slab, 3 runs (120 to 151 atoms): 124 to 1,740 s each on 16 vCPUs (AMD EPYC, Intel Xeon).", "rev-vdW-DF2 single point on a slab, with a search for lower electronic states, 3 runs (120 to 151 atoms): 92 to 717 s each on 16 vCPUs (AMD EPYC).", "r²SCAN+rVV10 single point on a slab, with a search for lower electronic states, 2 runs (120 to 151 atoms): 231 to 687 s each on 16 vCPUs (AMD EPYC, Intel Xeon).", "optB88-vdW single point on a slab, with a search for lower electronic states, 2 runs (120 to 151 atoms): 150 to 224 s each on 16 vCPUs (AMD EPYC, Intel Xeon).", "RPBE single point on a slab, with a search for lower electronic states, 2 runs (120 to 151 atoms): 76 to 199 s each on 16 vCPUs (AMD EPYC, Intel Xeon).", "rev-vdW-DF2 force constants of an adsorbate by finite differences in the DFT code, 6 runs (151 atoms): 2,038 to 6,270 s each on 16 vCPUs (AMD EPYC, Intel Xeon)."]}